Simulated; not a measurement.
{"material": "amorphous SiO₂/largely crystalline HfO₂ with an oxide layer of 75% Sn and 25% W", "family": "dipole layers between amorphous silica and largely crystalline hafnia", "design": {"dopant": "Sn", "codopant": "W", "share": 25}, "added_cations_1e14_per_cm2": {"Sn": 5.44, "W": 1.81}, "method": "Learned potentials made this structure. NEP89 quenched the two films, and PET-MAD relaxed them, and then, with every mass set to 25 u, melted the middle of the stack at 5000 K, held it at 3200 K for 4.5 ps, cooled it to 1400 K in 9 ps and then to 100 K, and relaxed it. r²SCAN at 500 eV (PAW, Γ point, dipole correction) then relaxed it for up to 12 steps, towards 0.12 eV/Å. Atoms tagged 0 stayed where the potentials put them, and those tagged 2 moved as one body. The undoped stacks' and crystalline oxides' values were calculated beforehand in the DFT code, with the same PAW files. A threshold shift is the vacuum step of a blank, which is the same stack with a layer of HfO₂, less this stack's.", "check_against_measurements": "This method missed its check: for six elements, differences between mean shifts were 0.32 V off, where 0.25 was allowed and predicting no change gives 0.44. That supports a large change's direction, and not its size. The other quantities are unchecked. No measured shift was compared for Sn. No measured shift was compared for W.", "limits": "There is no silicon channel, gate metal or fixed charge, and the layer was put at the interface by hand. The potentials have no explicit long-range electrostatics. PET-MAD's energies favour large dipoles more than r²SCAN's do, so it probably exaggerates differences between layers. The slab's free faces can set its gap. The melt's height is fixed by an assumed volume for each oxide, which the added thickness mostly repeats.", "note": "This is one small glass. Its step scatters from glass to glass by 0.6 to 1.2 V, depending on the layer, so only the mean of many is a prediction. A state's shares are as the DFT code divides it among the atoms, and another division would give other shares.", "zero_of_the_shifts": "The blank only adds HfO₂ to HfO₂, which should shift nothing, yet its vacuum step lies 0.26 ± 0.05 V from that of the stack with no layer, for an unknown cause. So the zero of these shifts is unsure by about that much, and those from the blank were mostly more negative than the measured ones. This layer's mean shift is negative from the blank and positive from the stack with no layer, so the calculation doesn't show which way it moves a threshold.", "threshold_shift_of_all_cells_V": {"mean": -0.111, "standard_error": 0.076, "cells": 116, "mean_from_the_stack_with_no_layer": 0.153}, "r2SCAN": {"vacuum_step_hafnia_less_silica_eV": -1.347, "slab_gap_eV": 2.927, "highest_filled_state_shares": {"Si": 0.0, "O": 0.95, "Hf": 0.05, "W": 0.0, "Sn": 0.0}, "lowest_empty_state_shares": {"Si": 0.0, "O": 0.43, "Hf": 0.03, "W": 0.44, "Sn": 0.09}, "threshold_shift_V": 0.099, "largest_force_left_eV_per_angstrom": 0.104, "dopants": {"Sn": {"effective_coordination_number": 5.19, "oxygen_bond_angstrom": 2.014, "share_of_its_oxygens_on_Si": 0.41, "share_of_its_oxygens_on_Hf": 0.52}, "W": {"effective_coordination_number": 4.14, "oxygen_bond_angstrom": 1.811, "share_of_its_oxygens_on_Si": 0.11, "share_of_its_oxygens_on_Hf": 0.44}}, "Si_O_Si_bridges": 42, "oxygens_on_one_Si": 12, "O_O_bonds": 0}, "structure_from_the_learned_potentials": {"cell_angstrom": [10.5, 10.5, 30.0], "elements": "Si O O O O O O Si O Si O O Si O Si Si O O O O O O O Si O Si Si Si O Si O O Si O Si O O O Si Si O O O O O O Si Si O O O O O O Si Si O O O O O Si Si O O O O Si O Si O Si Hf O O Hf O O Hf Hf Hf O O Hf O O Hf O O O O O O Hf Hf O O Hf O O O O O O O O Hf O O Hf O O Hf Hf O O Hf O O O O O O Hf O Hf O O O Hf O O O Hf Hf Hf Hf O O O O O Hf Hf W W O O O O O O O O O O Sn O Sn Sn O Sn O Sn O O O O O Sn", "tags": "11101010101011101001100101010110001111101001011000011100110100110100000121111222111222112121221211121112111222122122121122212111121221212121222211111111111111111111111111", "positions_angstrom": [[8.636, 3.83, 11.872], [3.784, 7.015, 10.235], [10.183, 3.907, 11.409], [4.388, 4.452, 6.31], [1.485, 5.661, 10.297], [7.135, 4.186, 6.243], [2.749, 0.35, 17.239], [8.097, 5.47, 6.618], [5.856, 8.533, 10.92], [2.338, 1.19, 6.054], [6.39, 1.448, 10.026], [5.652, 2.505, 7.687], [4.787, 8.21, 9.739], [7.544, 6.666, 10.1], [2.522, 4.84, 13.15], [0.326, 8.301, 8.679], [9.821, 6.584, 11.712], [5.387, 7.601, 8.288], [7.51, 8.94, 7.221], [4.49, 0.755, 11.952], [2.125, 6.984, 16.051], [2.685, 3.723, 8.022], [7.8, 0.941, 7.812], [1.144, 4.124, 10.769], [9.202, 10.196, 5.666], [3.485, 0.32, 10.793], [0.176, 9.542, 5.997], [4.526, 3.2, 14.755], [9.549, 5.746, 5.918], [1.673, 9.21, 12.689], [2.525, 8.954, 14.093], [5.148, 8.707, 6.026], [6.307, 1.23, 8.459], [0.181, 9.492, 7.611], [2.192, 7.117, 10.516], [7.002, 10.454, 12.65], [9.56, 8.285, 9.726], [3.987, 1.916, 15.685], [7.362, 5.228, 9.36], [5.132, 10.328, 6.282], [3.561, 6.079, 13.027], [1.743, 5.409, 6.082], [5.978, 4.854, 8.524], [1.015, 5.378, 13.418], [0.517, 6.892, 7.889], [3.238, 1.604, 9.822], [9.994, 5.928, 13.195], [0.481, 6.482, 6.315], [0.49, 7.967, 5.529], [2.345, 2.781, 5.597], [3.814, 0.568, 5.737], [3.914, 9.586, 9.815], [1.666, 8.297, 9.534], [5.361, 3.834, 16.115], [2.765, 4.144, 6.452], [6.256, 7.944, 6.957], [7.681, 4.225, 10.595], [8.013, 9.227, 15.338], [8.501, 5.274, 8.194], [2.158, 10.355, 11.662], [6.557, 0.323, 5.619], [7.849, 10.387, 6.55], [6.581, 8.961, 12.31], [8.05, 8.252, 12.117], [1.267, 0.123, 5.425], [1.074, 2.953, 9.663], [5.297, 0.058, 7.908], [2.272, 2.344, 8.768], [1.971, 1.234, 7.638], [5.749, 4.013, 7.133], [7.004, 6.656, 6.338], [8.736, 7.468, 10.873], [9.977, 2.146, 24.14], [9.586, 2.576, 20.421], [7.004, 5.25, 18.798], [0.689, 5.986, 20.47], [7.684, 5.194, 16.173], [3.579, 3.895, 24.567], [2.136, 7.394, 23.045], [4.727, 5.643, 24.133], [3.074, 4.04, 19.092], [0.286, 9.31, 16.441], [4.804, 7.858, 20.235], [9.975, 5.646, 24.149], [5.977, 5.644, 22.548], [6.019, 0.393, 24.514], [0.833, 1.843, 20.397], [1.792, 3.938, 20.792], [8.827, 7.397, 24.575], [6.698, 7.464, 17.59], [8.83, 0.402, 24.575], [6.063, 0.007, 17.04], [8.828, 3.894, 24.57], [4.725, 9.141, 24.139], [10.266, 9.172, 18.562], [0.726, 9.139, 22.563], [0.184, 9.601, 13.213], [8.398, 6.918, 18.936], [9.269, 3.592, 17.745], [0.77, 3.897, 24.513], [4.789, 10.476, 20.058], [10.188, 7.684, 19.926], [6.968, 3.926, 20.975], [3.254, 9.142, 22.751], [7.216, 7.222, 20.768], [7.663, 2.347, 15.899], [3.115, 9.069, 20.272], [8.506, 2.147, 22.751], [0.77, 0.396, 24.513], [7.392, 7.396, 23.042], [1.583, 5.53, 18.73], [3.578, 7.394, 24.566], [9.977, 9.145, 24.15], [5.648, 5.642, 20.416], [8.505, 9.148, 22.764], [3.251, 5.644, 22.75], [6.281, 8.791, 16.101], [0.733, 2.145, 22.558], [1.719, 2.411, 18.646], [2.211, 0.321, 20.943], [0.725, 5.648, 22.561], [3.257, 2.143, 22.756], [6.019, 3.9, 24.514], [5.567, 1.95, 20.398], [3.579, 0.392, 24.57], [6.447, 9.204, 20.327], [2.005, 8.749, 18.56], [6.86, 2.326, 18.826], [4.341, 2.394, 18.471], [7.393, 0.397, 23.047], [2.162, 7.377, 20.959], [8.504, 5.647, 22.76], [6.018, 7.39, 24.509], [0.932, 5.66, 16.809], [7.39, 3.897, 23.041], [2.352, 8.975, 16.561], [4.725, 2.144, 24.146], [4.224, 8.81, 15.939], [5.979, 2.15, 22.563], [9.862, 6.766, 17.482], [0.769, 7.396, 24.523], [5.98, 9.14, 22.556], [2.141, 3.894, 23.041], [2.142, 0.393, 23.042], [2.33, 2.07, 16.855], [8.732, 3.797, 16.068], [9.804, 6.924, 14.455], [2.51, 3.999, 16.952], [0.05, 0.34, 19.32], [9.346, 5.33, 19.933], [8.764, 4.815, 13.228], [5.413, 6.669, 15.43], [1.813, 7.762, 11.966], [8.031, 2.46, 12.386], [0.948, 1.87, 15.888], [8.205, 9.009, 18.992], [6.256, 1.641, 12.036], [5.507, 2.833, 13.576], [5.791, 5.655, 17.058], [4.028, 7.541, 14.249], [4.471, 5.534, 18.602], [8.293, 3.644, 19.53], [4.519, 3.888, 20.588], [5.811, 1.933, 17.083], [10.376, 4.35, 15.528], [3.159, 3.962, 14.36], [7.076, 0.518, 20.946], [5.715, 8.452, 13.624], [2.353, 3.871, 11.855], [9.771, 8.846, 14.75]]}, "structure_after_r2SCAN": {"cell_angstrom": [10.5, 10.5, 30.0], "elements": "Si O O O O O O Si O Si O O Si O Si Si O O O O O O O Si O Si Si Si O Si O O Si O Si O O O Si Si O O O O O O Si Si O O O O O O Si Si O O O O O Si Si O O O O Si O Si O Si Hf O O Hf O O Hf Hf Hf O O Hf O O Hf O O O O O O Hf Hf O O Hf O O O O O O O O Hf O O Hf O O Hf Hf O O Hf O O O O O O Hf O Hf O O O Hf O O O Hf Hf Hf Hf O O O O O Hf Hf W W O O O O O O O O O O Sn O Sn Sn O Sn O Sn O O O O O Sn", "tags": "11101010101011101001100101010110001111101001011000011100110100110100000121111222111222112121221211121112111222122122121122212111121221212121222211111111111111111111111111", "positions_angstrom": [[8.625, 3.644, 11.756], [3.758, 6.959, 10.151], [10.15, 3.866, 11.286], [4.388, 4.452, 6.31], [1.425, 5.626, 10.182], [7.135, 4.186, 6.243], [2.812, 0.009, 16.868], [8.097, 5.47, 6.618], [5.826, 8.439, 10.921], [2.338, 1.19, 6.054], [6.392, 1.413, 10.014], [5.652, 2.505, 7.687], [4.766, 8.17, 9.718], [7.523, 6.622, 10.097], [2.541, 4.634, 12.889], [0.326, 8.301, 8.679], [9.763, 6.426, 11.66], [5.387, 7.601, 8.288], [7.51, 8.94, 7.221], [4.484, 0.664, 11.924], [2.211, 6.635, 15.608], [2.685, 3.723, 8.022], [7.8, 0.941, 7.812], [1.082, 4.077, 10.589], [9.202, 10.196, 5.666], [3.472, 0.28, 10.758], [0.176, 9.542, 5.997], [4.541, 2.978, 14.458], [9.549, 5.746, 5.918], [1.672, 9.115, 12.588], [2.527, 8.831, 13.978], [5.148, 8.707, 6.026], [6.307, 1.23, 8.459], [0.181, 9.492, 7.611], [2.173, 7.058, 10.432], [6.922, 10.298, 12.705], [9.573, 8.242, 9.752], [4.041, 1.584, 15.234], [7.356, 5.194, 9.351], [5.132, 10.328, 6.282], [3.539, 5.891, 12.738], [1.743, 5.409, 6.082], [5.978, 4.854, 8.524], [1.043, 5.143, 13.246], [0.517, 6.892, 7.889], [3.211, 1.603, 9.839], [10.013, 5.669, 13.073], [0.481, 6.482, 6.315], [0.49, 7.967, 5.529], [2.345, 2.781, 5.597], [3.814, 0.568, 5.737], [3.924, 9.559, 9.779], [1.678, 8.3, 9.507], [5.322, 3.501, 15.857], [2.765, 4.144, 6.452], [6.256, 7.944, 6.957], [7.638, 4.149, 10.562], [7.964, 8.919, 15.046], [8.501, 5.274, 8.194], [2.146, 10.283, 11.594], [6.557, 0.323, 5.619], [7.849, 10.387, 6.55], [6.535, 8.803, 12.326], [8.041, 8.14, 12.138], [1.267, 0.123, 5.425], [0.953, 2.9, 9.503], [5.297, 0.058, 7.908], [2.272, 2.344, 8.768], [1.971, 1.234, 7.638], [5.749, 4.013, 7.133], [7.004, 6.656, 6.338], [8.732, 7.392, 10.86], [9.952, 1.651, 23.702], [9.592, 2.161, 19.983], [6.958, 4.799, 18.393], [0.655, 5.512, 20.038], [7.658, 4.865, 15.796], [3.554, 3.4, 24.129], [2.112, 6.899, 22.607], [4.702, 5.148, 23.695], [3.058, 3.601, 18.687], [0.235, 8.966, 16.144], [4.788, 7.369, 19.857], [9.95, 5.15, 23.711], [5.952, 5.149, 22.11], [5.994, -0.102, 24.076], [0.822, 1.396, 19.957], [1.786, 3.47, 20.369], [8.802, 6.902, 24.137], [6.658, 7.072, 17.267], [8.806, -0.093, 24.137], [6.047, -0.346, 16.68], [8.803, 3.399, 24.132], [4.701, 8.646, 23.701], [10.218, 8.719, 18.227], [0.702, 8.644, 22.125], [0.154, 9.473, 13.03], [8.375, 6.461, 18.544], [9.114, 3.13, 17.242], [0.745, 3.402, 24.075], [4.763, 10.002, 19.638], [10.129, 7.209, 19.587], [6.96, 3.426, 20.54], [3.23, 8.647, 22.313], [7.2, 6.74, 20.352], [7.558, 2.026, 15.391], [3.1, 8.597, 19.904], [8.481, 1.652, 22.313], [0.746, -0.1, 24.075], [7.367, 6.901, 22.604], [1.554, 5.086, 18.293], [3.554, 6.898, 24.128], [9.953, 8.65, 23.712], [5.611, 5.187, 20.019], [8.48, 8.653, 22.326], [3.226, 5.149, 22.312], [6.244, 8.429, 15.787], [0.708, 1.649, 22.12], [1.676, 1.997, 18.192], [2.189, -0.148, 20.512], [0.7, 5.153, 22.124], [3.232, 1.648, 22.319], [5.995, 3.405, 24.076], [5.549, 1.48, 19.983], [3.554, -0.103, 24.132], [6.419, 8.729, 19.896], [1.945, 8.35, 18.22], [6.84, 1.858, 18.408], [4.313, 1.977, 18.045], [7.368, -0.098, 22.609], [2.139, 6.883, 20.53], [8.479, 5.152, 22.322], [5.994, 6.895, 24.071], [0.937, 5.343, 16.377], [7.365, 3.402, 22.604], [2.3, 8.695, 16.267], [4.701, 1.649, 23.708], [4.201, 8.36, 15.848], [5.955, 1.655, 22.125], [9.9, 6.418, 17.122], [0.744, 6.901, 24.085], [5.955, 8.645, 22.118], [2.116, 3.398, 22.603], [2.117, -0.102, 22.604], [2.353, 1.711, 16.412], [8.664, 3.459, 15.557], [9.889, 6.653, 14.345], [2.528, 3.603, 16.529], [-0.016, -0.099, 18.954], [9.325, 4.85, 19.463], [8.773, 4.545, 13.18], [5.352, 6.208, 15.073], [1.788, 7.65, 11.898], [8.13, 2.217, 12.215], [1.019, 1.46, 15.386], [8.176, 8.559, 18.61], [6.287, 1.478, 11.978], [5.586, 2.835, 13.282], [5.748, 5.297, 16.735], [3.877, 7.198, 14.155], [4.405, 5.134, 18.242], [8.272, 3.174, 19.078], [4.503, 3.419, 20.184], [5.799, 1.566, 16.673], [10.393, 3.98, 15.226], [3.181, 3.73, 14.06], [7.05, 0.04, 20.509], [5.62, 8.231, 13.577], [2.336, 3.72, 11.577], [9.706, 8.593, 14.453]]}, "run_times": ["melt and quench of 2 cells with the learned potential PET-MAD, 64 runs (170 atoms): 2,104 to 5,144 s each on 4 vCPUs (AMD EPYC, Intel Xeon).", "r²SCAN relaxation, 128 runs (170 atoms): 124 to 938 s each on 16 vCPUs (AMD EPYC, Intel Xeon).", "HSE06 single point, 3 runs (170 atoms): 432 to 1,078 s each on 16 vCPUs (AMD EPYC, Intel Xeon)."]}